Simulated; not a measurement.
{"formula": "Mg3Pt2Zn", "space_group": "Pnma", "property": "Bader charges", "method": {"name": "r²SCAN, with Bader's analysis of the density", "program": "our DFT code", "known_error": "In our tests on over 100 crystals, our DFT code's and VASP's mean charges of an element differed by 0.01 e in the median, and by about 0.3 e at most, in perchlorates, where our DFT code's match a calculation with all the electrons."}, "notes": ["Sites are numbered by element in the order of the structure's list, and are given only where an element's atoms differ by 0.05 e or more.", "A Bader charge is not an oxidation state: in a salt it's usually smaller, and in an alloy it also counts how the atoms share the space.", "Our own script averages the atoms' charges, and gives any maximum of the density on a bond between two like atoms of a non-metal or metalloid to those atoms.", "Electrons between the atoms, as in an electride, count as an atom's unless the density has a maximum there.", "The values leave out spin–orbit coupling."], "structure": {"cell": {"a": 10.36, "b": 4.262, "c": 9.128}, "sites": [["Mg", "4c", 0.0289, 0.25, 0.1183], ["Mg", "4c", 0.2134, 0.25, 0.8469], ["Mg", "4c", 0.3446, 0.25, 0.1242], ["Pt", "4c", 0.3152, 0.25, 0.5591], ["Pt", "4c", 0.4889, 0.25, 0.8109], ["Zn", "4c", 0.1053, 0.25, 0.4279]], "relaxed_in": "r²SCAN", "starting_structure": "a calculated one from the Alexandria database"}, "values": {"mean_charges_e": {"Mg": 1.57, "Pt": -2.38, "Zn": 0.05}, "charges_of_unlike_sites_e": {"Pt1": -2.64, "Pt2": -2.13}, "mean_basin_volumes_Å3": {"Mg": 6.1, "Pt": 33.6, "Zn": 15.3}}, "ground_state": {"method": "r²SCAN", "program": "our DFT code", "energy_above_hull_meV_per_atom": 29, "magnetic_order": "none"}, "run_times": {"this_property": ["Our DFT code, r²SCAN single point with Bader charges (24 atoms, 216 k-points): 58 s on 16 vCPUs (Intel Xeon)."]}}